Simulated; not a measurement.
{"formula": "TiTa2Te4", "space_group": "C2/m", "property": "band gap", "method": {"name": "HSE06, without phonons or spin–orbit coupling", "program": "dft", "known_error": "In our tests HSE06 left no gap in two magnets that are measured to have one of about 1 eV or more."}, "notes": ["The calculation keeps the crystal's symmetry, so it could miss a gap that needs orbitals or charges to order, or atoms to pair.", "The remaining notes are on the crystal's structure and ground state.", "r²SCAN can give a metal moments that are too large, or that the real one lacks, and can choose the wrong order."], "values": {"band_gap_eV": 0.0}, "structure": {"cell": {"a": 15.145, "b": 3.672, "c": 6.757, "beta": 114.33}, "sites": [["Ti", "2a", 0, 0, 0], ["Ta", "4i", 0.2546, 0, 0.3304], ["Te", "4i", 0.1016, 0, 0.4501], ["Te", "4i", 0.3571, 0, 0.0208]], "relaxed_in": "r²SCAN", "starting_structure": "a calculated one from the Alexandria database"}, "ground_state": {"method": "r²SCAN", "program": "dft", "energy_above_hull_meV_per_atom": 42, "band_gap_eV": 0.0, "band_gap_with_spin_orbit_eV": 0.0, "magnetic_order": "antiferromagnetic"}, "run_times": {"this_property": ["HSE06 single point with band energies (14 atoms, 54 k-points, bands at 10 k-points, spin-polarised): 2.3 min on 16 vCPUs (AMD EPYC).", "HSE06 single point with band energies (14 atoms, 54 k-points, bands at 10 k-points, spin-polarised): 84 s on 32 vCPUs (AMD EPYC).", "PBEsol+U single point, 5 runs (14 atoms, 12 k-points, spin-polarised): 10 to 15 s each on 4 vCPUs, summing to 58 s.", "PBEsol+U search for the lowest filling of the orbitals (14 atoms, 12 k-points, spin-polarised, light settings): 94 s on 4 vCPUs (Intel Xeon).", "Together these used 92 vCPU-minutes."]}}